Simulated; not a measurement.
{"formula": "RbTl2MoF6", "space_group": "P2_1/c", "property": "orbital make-up of the electronic states", "method": {"name": "r²SCAN+U (U = 2.7 eV on Mo), with Löwdin's projections of the states", "program": "our DFT code", "known_error": "In our tests on eleven compounds of Cr to Ni, VASP's U, which acts on other orbitals than our DFT code's, gave the d states 1 to 9 points more of the valence edge, in one made the lowest empty state another band's, and moved the d states' centre up by up to 0.4 eV and the anion's p down by up to 0.6 in the five where those were compared, while another choice of orbitals often changes a share by 10 to 60% of itself."}, "notes": ["Our DFT code projects the states on free atoms' orbitals, made orthogonal by Löwdin's method, and our own script averages over energy, so counts and shares are approximate.", "A shell's centre is the mean energy of the middle 80% of its filled states, over all its element's atoms, and its marks are the means around their 10% and 90% points. Its count includes its share of the bonds, so a formally empty shell has one too.", "What a shell has below the lowest energy that is counted, as in the 2s bands of N, O and F, is left out, so its count can be short.", "Energies are from the valence-band top, and states are counted down to −12 eV, or −17 for Rb 4p and Tl 6s. A shell may have gaps between its marks, so its centre is a mean and needn't be a level. Weight in a distant band can pull a mark far out, and the centre too.", "The U lowers the filled states of the shell that it acts on and raises the empty ones, so these figures depend on its size.", "The shares of the highest filled and the lowest empty state are means over any states that are degenerate with them. Those within 0.3 eV can differ, since a flatter band nearby can outweigh that state.", "The rest of the states lies in shells that aren't named, such as most elements' outer s, or in no orbital, as between the atoms. Most metals' empty p shells aren't projected on, so their neighbours' counts and shares take in part of that weight.", "These states are calculated without spin–orbit coupling, which would split Rb 4p and Tl 6p.", "The remaining notes are on the crystal's structure and ground state.", "The gap in r²SCAN+U may be too narrow, but a U on Mo or W can also open a gap in a crystal that is really a metal.", "r²SCAN+U can choose the wrong magnetic order, or give one to a crystal that really has none."], "caution": "The crystal's structure or ground state is in some doubt; see the notes after the results.", "values": {"filled_shells": {"Rb 4p": {"electrons_per_atom": 5.9, "centre_eV": -9.71, "lower_mark_eV": -9.8, "upper_mark_eV": -9.3}, "Tl 6s": {"electrons_per_atom": 1.9, "centre_eV": -3.55, "lower_mark_eV": -5.9, "upper_mark_eV": -1.9}, "Tl 6p": {"electrons_per_atom": 0.4, "centre_eV": -4.22, "lower_mark_eV": -6.7, "upper_mark_eV": -1.7}, "Mo 4d": {"electrons_per_atom": 3.9, "centre_eV": -2.37, "lower_mark_eV": -5.7, "upper_mark_eV": 0.0}, "F 2p": {"electrons_per_atom": 5.6, "centre_eV": -4.17, "lower_mark_eV": -5.4, "upper_mark_eV": -2.9}}, "shares_within_0.3_eV_of_the_valence_band_top_percent": {"Mo 4d": 67, "F 2p": 29, "Tl 6p": 2, "Tl 6s": 1, "the rest": 2}, "shares_within_0.3_eV_of_the_conduction_band_bottom_percent": {"Tl 6p": 73, "Mo 4d": 5, "F 2p": 3, "Tl 6s": 1, "the rest": 19}, "shares_of_the_highest_filled_state_percent": {"Mo 4d": 64, "F 2p": 32, "Tl 6s": 1, "Tl 6p": 1, "the rest": 2}, "shares_of_the_lowest_empty_state_percent": {"Tl 6p": 70, "Mo 4d": 5, "F 2p": 3, "the rest": 22}, "other_spins_edge_below_the_valence_band_top_eV": 1.79, "other_spins_edge_above_the_conduction_band_bottom_eV": 0.09, "top_and_bottom_have_opposite_spins": false}, "structure": {"cell": {"a": 6.123, "b": 6.944, "c": 11.09, "beta": 123.69}, "sites": [["Rb", "2a", 0, 0, 0], ["Tl", "4e", 0.222, 0.0425, 0.7336], ["Mo", "2d", 0.5, 0, 0.5], ["F", "4e", 0.1987, 0.1513, 0.4908], ["F", "4e", 0.2471, 0.7333, 0.925], ["F", "4e", 0.3656, 0.0748, 0.2889]], "relaxed_in": "r²SCAN+U (U = 2.7 eV on Mo)", "starting_structure": "a calculated one from the Alexandria database"}, "ground_state": {"method": "r²SCAN+U", "program": "our DFT code", "energy_above_hull_meV_per_atom": 0, "magnetic_order": "ferromagnetic", "kind_of_order_is_decided_in_this_method": false}, "notes_on_the_results": {"notes": ["The highest energy at which Rb 4p holds most of the states is −9.63 eV, and the next band begins 3.20 eV above that.", "The remaining notes are on the crystal's structure and ground state.", "The magnetic order is undecided, since the lowest states are too close to rank with confidence.", "The gap depends on the order: in r²SCAN+U and on the same k-points, another state, with opposed spins and no net moment, has a gap that is 0.07 eV wider."]}, "run_times": {"this_property": ["Our DFT code, r²SCAN+U single point with density of states (20 atoms, 48 k-points, 432-point k-mesh for the density of states, spin-polarised): 51 s on 16 vCPUs (AMD EPYC)."]}}